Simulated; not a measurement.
{"formula": "NbFe4Pt5", "space_group": "P4/mmm", "property": "plasma frequency and Fermi velocity", "method": {"name": "r²SCAN", "program": "The DFT code and BoltzTraP2 26.3.1", "known_error": "In our tests on 28 metals, its plasma frequencies missed the measured ones by 13% in the median and were mostly too high, most of all in the magnets Fe and FeSn, at 1.7 and 2.6 times the measured."}, "notes": ["BoltzTraP2 interpolated the bands from 610 irreducible k-points. The sums over the Fermi surface are at 300 K, without spin–orbit coupling. The plasma frequency is Drude's, unscreened. All electrons are taken to have one mean free path λ, which isn't calculated. Correlations that make electrons heavier are left out.", "These are the figures of the magnetic order that is given, and can change much with that order.", "The remaining notes are on the crystal's structure and ground state.", "r²SCAN puts the magnetic metals Cr, Fe and Co too low in energy beside many of their compounds, so one that has been made can seem unstable, most of all where that element is among its competing phases.", "r²SCAN can give a metal moments that are too large, or that the real one lacks, and can choose the wrong order."], "caution": "The crystal's structure or ground state is in some doubt; see the notes after the results.", "structure": {"cell": {"a": 2.758, "c": 18.899}, "sites": [["Nb", "1a", 0, 0, 0], ["Fe", "2g", 0, 0, 0.2076], ["Fe", "2g", 0, 0, 0.4026], ["Pt", "1d", 0.5, 0.5, 0.5], ["Pt", "2h", 0.5, 0.5, 0.1081], ["Pt", "2h", 0.5, 0.5, 0.305]], "relaxed_in": "r²SCAN", "starting_structure": "a calculated one from the Alexandria database"}, "values": {"plasma_frequency_eV": 4.85, "rms_fermi_velocity_1e5_m_per_s": 4.58, "resistivity_times_mean_free_path_1e-16_ohm_m2": 10.4, "lowest_plasma_frequency_eV": 2.61, "highest_plasma_frequency_eV": 5.64, "resistivity_times_mean_free_path_along_best_axis_1e-16_ohm_m2": 7.67, "resistivity_times_mean_free_path_along_worst_axis_1e-16_ohm_m2": 37.7}, "ground_state": {"method": "r²SCAN", "program": "dft", "energy_above_hull_meV_per_atom": 34, "magnetic_order": "antiferromagnetic", "kind_of_order_is_decided_in_this_method": false}, "notes_on_the_results": {"notes": ["The plasma frequency is 5.64 eV in the ab plane and 2.61 along c, with a root mean square of 4.85. On their own k-mesh, these sums have 0.62 states per eV and atom at the Fermi level.", "The resistivity times λ is 7.67 × 10⁻¹⁶ Ω m² in the ab plane and 37.7 along c, with a harmonic mean of 10.4.", "The remaining notes are on the crystal's structure and ground state.", "The magnetic order is undecided, since the lowest states are too close to rank with confidence."]}, "run_times": {"this_property": ["r²SCAN single point with band energies, 13 runs (20 atoms, 338 k-points, spin-polarised): from 37 s (bands at 49 k-points) to 4.8 min (bands at 160 k-points) on 16 vCPUs, summing to 17 min.", "BoltzTraP2, band interpolation and Boltzmann transport, 4 runs (20 atoms, 54 bands): from 9 s (110 irreducible k-points) to 24 s (610 irreducible k-points) on 4 vCPUs (AMD EPYC), summing to 58 s.", "Together these used 4.6 vCPU-hours."]}}